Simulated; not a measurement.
{"formula": "NaLi2GaSb2", "space_group": "Pmc2_1", "property": "refractive index and optical absorption", "method": {"name": "r²SCAN with spin–orbit coupling, by independent particles, with the shift that would give HSE06's gap without the coupling, and without excitons, local fields or phonons", "program": "dft"}, "notes": ["Optical spectrum by independent particles, in the DFT code with r²SCAN and spin–orbit coupling, on the structure that r²SCAN relaxed, without excitons, local fields or phonons. Each transition is smeared by 0.1 eV, which limits how well an onset is placed.", "The remaining notes are on the crystal's structure and ground state.", "With spin–orbit coupling a gap in r²SCAN is usually too narrow, so it needn't be nearer the real one than the gap without."], "caution": "Some of these results are doubtful; see the notes after them.", "values": {"refractive_index_at_589_nm": null, "onset_of_direct_absorption_at_1_per_μm_eV": null}, "structure": {"cell": {"a": 4.417, "b": 8.173, "c": 7.579}, "sites": [["Na", "2a", 0, 0.0707, 0], ["Li", "2a", 0, 0.3164, 0.369], ["Li", "2b", 0.5, 0.4169, 0.0508], ["Ga", "2b", 0.5, 0.1767, 0.6507], ["Sb", "2a", 0, 0.3595, 0.741], ["Sb", "2b", 0.5, 0.1344, 0.2877]], "relaxed_in": "r²SCAN", "starting_structure": "a calculated one from the Alexandria database"}, "ground_state": {"method": "r²SCAN", "program": "dft", "energy_above_hull_meV_per_atom": 52, "magnetic_order": "none"}, "notes_on_the_results": {"notes": ["Since the unshifted direct gap with the coupling is so narrow, none of the figures in these notes is given as a value.", "Every transition is moved up by 0.19 eV, which without the coupling would make the least direct gap 0.38 eV, as in HSE06. The coupling narrows r²SCAN's least direct gap by 0.16 eV, to 0.04 eV, which the shift makes 0.22 eV. It narrows r²SCAN's band gap by 0.15 eV, and the same change turns the 0.38 eV in HSE06 into 0.22 eV.", "Averaged over polarisations, absorption reaches 1 per μm (10⁴ cm⁻¹) at 0.22 eV, which is at the band gap of 0.22 eV, and 10 per μm at 1.63 eV. At 589 nm (2.10 eV) it is 23 per μm.", "All polarisations reach 1 per μm together, at 0.22 eV.", "Up to 7 eV, the mean ε₂, smoothed by 0.1 eV, has a peak of 16 at 3.5 eV.", "With the ions held, the mean permittivity is 26.21 in the static limit, for a long-wave index of 5.12 and a birefringence of 1.983. At 589 nm the mean refractive index is 4.22 (4.19 along a, 4.25 along b and 4.23 along c), with a birefringence of 0.061. That photon's energy lies above the direct gap, so the index there is the real part of a complex one, and can change fast with the wavelength. The mean index doesn't rise from 656 nm to 486, where it is 4.03 and 3.91, so it has no Abbe number.", "Sunlight (AM1.5G) offers 69.0 mA/cm² above the band gap of 0.22 eV, of which a film 500 nm thick on a mirror, with no reflection at its front, absorbs 67.8. With only the radiative loss of a perfect absorber with that gap, the film's efficiency would be 2.0%.", "Without the coupling, by the same functional and shift, absorption would reach 1 per μm at 0.53 eV, which is 0.15 eV above its band gap of 0.38 eV; the spread between polarisations would be 0.31 eV; at 589 nm the absorption would be 22 per μm and the index 4.28; the film's efficiency would be 8.1%.", "The shift exceeds the unshifted direct gap with the coupling, so the strength of the absorption near the edge is uncertain. The coupling could be strong enough here to have inverted the bands, which this crystal's symmetry wouldn't show. If it has, this isn't an ordinary insulator's spectrum. With the coupling the unshifted direct gap is under 0.15 eV. In this sum one k-point at so narrow a gap stands for its whole cell of the mesh, or is missed, so the absorption near the edge and the permittivity can be out several times over.", "The remaining notes are on the crystal's structure and ground state.", "In r²SCAN, a gap as narrow as this crystal's is often half the real one, or less."], "on_the_method": {"known_error": "Our tests don't cover a spectrum that fails its checks."}}, "run_times": {"this_property": ["r²SCAN single point (12 atoms, 45 k-points): 25 s on 4 vCPUs (Intel Xeon).", "HSE06 single point with band energies, 3 runs (12 atoms, 54 k-points): from 37 s (bands at 4 k-points) to 40 s (bands at 5 k-points) on 16 vCPUs (Intel Xeon), summing to 1.9 min.", "r²SCAN+SOC single point with band energies (12 atoms, 54 k-points, with a search for the band edges over many further k-points): 20 s on 16 vCPUs (Intel Xeon).", "r²SCAN+SOC ground state and band symmetries (12 atoms, 96 k-points): 94 s on 16 vCPUs (Intel Xeon).", "r²SCAN+SOC single point with independent-particle optics (12 atoms, 108 k-points, 2,916-point k-mesh for the optics, 220 bands): 15 min on 16 vCPUs (Intel Xeon).", "r²SCAN single point with independent-particle optics (12 atoms, 108 k-points, 2,916-point k-mesh for the optics, 110 bands): 2.0 min on 16 vCPUs (Intel Xeon).", "r²SCAN single point with independent-particle optics (12 atoms, 128 k-points, 110 bands, k·p interpolation between the k-points): 4.0 min on 4 vCPUs (Intel Xeon).", "Together these used 5.8 vCPU-hours."]}}